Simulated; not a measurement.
{"formula": "GdZn3N3", "space_group": "P6_3/mmc", "property": "relaxed structure and formation energy", "method": {"name": "r²SCAN", "program": "dft", "known_error": "On compounds other than oxides and halides in our tests, it missed measured formation enthalpies by 0.06 eV per atom and volumes by 1.6% on average. Its competing phases and elements may have used any of our builds. Put on one zero, their energies agreed within 0.13 meV per atom in nine of ten, but about one magnetic run in fifty ended in another state."}, "notes": ["A learned potential took the relaxation's first steps, and DFT finished it. No distortion of lower symmetry was looked for, except any that an order of spins or orbitals brings, so the crystal may be unstable against one.", "The hull is built from a list of measured and predicted phases of these elements, in the same method. Most of those were relaxed by a learned potential and then loosely by DFT, which in a few left the potential's cell as it was.", "A label such as Zn1 counts that element's sites, in the structure's order.", "The formation energy is relative to ferromagnetic hcp Gd, hcp Zn and N₂ molecules.", "Our list of phases has no other structure of this formula, so none was compared.", "Its gap is called direct or indirect in the zone of the magnetic cell, which is twice as large as the crystal's primitive cell and folds its bands.", "r²SCAN can choose the wrong magnetic order, or give one to a crystal that really has none."], "structure": {"cell": {"a": 3.421, "c": 17.287}, "sites": [["Gd", "2a", 0, 0, 0], ["Zn", "2c", "1/3", "2/3", 0.25], ["Zn", "4f", "1/3", "2/3", 0.6336], ["N", "2d", "1/3", "2/3", 0.75], ["N", "4f", "1/3", "2/3", 0.082]], "relaxed_in": "r²SCAN", "before_relaxation": {"source": "a calculated one, made by putting other elements into a structure from the Materials Project or the Crystallography Open Database and relaxing it with the learned potential PET-OMat", "space_group": "P6_3/mmc", "cell": {"a": 3.461, "c": 17.402}, "sites": [["Gd", "2a", 0, 0, 0], ["Zn", "2c", "1/3", "2/3", 0.25], ["Zn", "4f", "1/3", "2/3", 0.6328], ["N", "2d", "1/3", "2/3", 0.75], ["N", "4f", "1/3", "2/3", 0.0802]]}}, "values": {"formation_energy_eV_per_atom": -0.571, "energy_above_hull_meV_per_atom": 0, "cohesive_energy_eV_per_atom": 3.83, "band_gap_eV": 0.92, "gap_is_direct": true, "least_direct_gap_eV": 0.92, "density_g_per_cm3": 7.49, "volume_Å3_per_atom": 12.52, "magnetic_order": "antiferromagnetic", "kind_of_order_is_decided_in_this_method": true, "net_moment_μB_per_formula_unit": 0.0, "dimensions_of_bonding": 3, "is_polar": false, "nearest_neighbours_Å": {"Zn–N": 1.98, "Gd–N": 2.43}, "neighbours": {"Gd": "6 N at 2.43 Å, 6 Zn at 3.04 Å and 6 Gd at 3.42 Å [GdN₆ octahedron]", "Zn1": "3 N at 1.98 Å [ZnN₃ trigonal plane]", "Zn2": "4 N (1 at 2.01 and 3 at 2.17 Å), 3 Zn at 2.82 Å and 3 Gd at 3.04 Å [ZnN₄ tetrahedron, angles 104 to 114°]", "N1": "5 Zn (3 at 1.98 and 2 at 2.01 Å)", "N2": "3 Zn at 2.17 Å and 3 Gd at 2.43 Å"}, "lowest_mixture_of_other_formulas": [{"formula": "Zn3N2", "space_group": "Ia-3", "share_of_atoms": 0.714, "formation_energy_eV_per_atom": -0.029, "structure_is_from": "the Materials Project"}, {"formula": "GdN", "space_group": "Fm-3m", "share_of_atoms": 0.286, "formation_energy_eV_per_atom": -1.779, "structure_is_from": "the Materials Project"}], "energy_above_that_mixture_meV_per_atom": -42}, "notes_on_the_results": {"notes": ["Through its 6 N, Gd shares edges with 6 Gd and 6 Zn, and corners with 6 Zn. Through its 3 N, Zn1 shares corners with 12 Zn (Zn–N–Zn 90 to 120°). Through its 4 N, Zn2 shares edges with 3 Gd, and corners with 3 Gd and 10 Zn (Zn–N–Zn 90 to 180°).", "At its size, the gap in r²SCAN is typically 20 to 40% too narrow, by our tests, and can be under half the real one."]}, "run_times": {"relaxation_and_ground_state": ["r²SCAN single point, 10 runs (spin-polarised): from 9 s (14 atoms, 98 k-points) to 34 s (28 atoms, 64 k-points, light settings) on 4 vCPUs, summing to 3.1 min.", "r²SCAN single point, 3 runs (spin-polarised): from 33 s (28 atoms, 216 k-points) to 43 s (56 atoms, 108 k-points) on 16 vCPUs (AMD EPYC), summing to 1.9 min.", "r²SCAN single point (56 atoms, 32 k-points, spin-polarised, light settings): 4 s on one H100 GPU.", "r²SCAN relaxation (14 atoms, 162 k-points, spin-polarised, 6 steps): 38 s on 4 vCPUs (Intel Xeon 6975P-C).", "r²SCAN single point with band energies (28 atoms, 216 k-points, bands at 94 k-points, spin-polarised): 54 s on 16 vCPUs (AMD EPYC).", "r²SCAN single point with band energies (28 atoms, 216 k-points, bands at 4 k-points, spin-polarised): 48 s on 4 vCPUs (AMD EPYC 9R45).", "Together these used 63 vCPU-minutes and 4 s of an H100."]}}